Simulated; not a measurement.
{"formula": "Hf4GaC3", "space_group": "P6_3/mmc", "property": "relaxed structure and formation energy", "method": {"name": "r²SCAN", "program": "dft", "known_error": "On alloys and other crystals with few anions or none in our tests, it missed measured formation enthalpies by 0.05 eV per atom and volumes by 1.5% on average. Its competing phases and elements may have used any of our builds. Put on one zero, their energies agreed within 0.13 meV per atom in nine of ten, but about one magnetic run in fifty ended in another state."}, "notes": ["A learned potential took the relaxation's first steps, and DFT finished it. No distortion of lower symmetry was looked for, except any that an order of spins or orbitals brings, so the crystal may be unstable against one.", "The values with spin–orbit coupling rest on a further run, with no atom moved. All the others leave it out.", "The hull is built from a list of measured and predicted phases of these elements, in the same method. Most of those were relaxed by a learned potential and then loosely by DFT, which in a few left the potential's cell as it was.", "In our tests the cohesive energies of 22 transition metals missed by 0.4 eV per atom on average, and a compound carries its elements' errors in proportion.", "The states at the Fermi level are averaged over about 0.1 eV.", "A label such as Hf1 counts that element's sites, in the structure's order.", "Our list of phases has no other structure of this formula, so none was compared."], "values": {"formation_energy_eV_per_atom": -0.989, "energy_above_hull_meV_per_atom": 0, "cohesive_energy_eV_per_atom": 7.38, "band_gap_eV": 0.0, "states_at_fermi_level_per_eV_per_atom": 0.15, "unenhanced_sommerfeld_coefficient_mJ_per_K2_per_mol_of_atoms": 0.35, "density_g_per_cm3": 11.84, "volume_Å3_per_atom": 14.37, "magnetic_order": "none", "formation_energy_with_spin_orbit_eV_per_atom": -0.99, "band_gap_with_spin_orbit_eV": 0.0, "states_at_fermi_level_with_spin_orbit_per_eV_per_atom": 0.15, "dimensions_of_bonding": 3, "is_polar": false, "nearest_neighbours_Å": {"Hf–C": 2.23, "Hf–Ga": 2.93}, "neighbours": {"Hf1": "3 C at 2.23 Å, 3 Ga at 2.93 Å and 9 Hf (3 at 3.22 and 6 at 3.30 Å)", "Hf2": "6 C (3 at 2.30 and 3 at 2.38 Å) and 12 Hf (3 at 3.21, 3 at 3.22 and 6 at 3.30 Å) [HfC₆ octahedron]", "Ga": "6 Hf at 2.93 Å and 6 Ga at 3.30 Å [anticuboctahedron]", "C1": "6 Hf at 2.30 Å", "C2": "6 Hf (3 at 2.23 and 3 at 2.38 Å)"}, "lowest_mixture_of_other_formulas": [{"formula": "Hf3GaC2", "space_group": "P6_3/mmc", "share_of_atoms": 0.75, "formation_energy_eV_per_atom": -0.954, "structure_is_from": "Alexandria"}, {"formula": "HfC", "space_group": "Fm-3m", "share_of_atoms": 0.25, "formation_energy_eV_per_atom": -1.086, "structure_is_from": "the Materials Project"}], "energy_above_that_mixture_meV_per_atom": -2}, "structure": {"cell": {"a": 3.295, "c": 24.458}, "sites": [["Hf", "4e", 0, 0, 0.1591], ["Hf", "4f", "1/3", "2/3", 0.0529], ["Ga", "2c", "1/3", "2/3", 0.25], ["C", "2a", 0, 0, 0], ["C", "4f", "1/3", "2/3", 0.6117]], "relaxed_in": "r²SCAN", "before_relaxation": {"source": "a calculated one from the Open Quantum Materials Database", "space_group": "P6_3/mmc", "cell": {"a": 3.299, "c": 24.589}, "sites": [["Hf", "4e", 0, 0, 0.1586], ["Hf", "4f", "1/3", "2/3", 0.0528], ["Ga", "2c", "1/3", "2/3", 0.25], ["C", "2a", 0, 0, 0], ["C", "4f", "1/3", "2/3", 0.6113]]}}, "notes_on_the_results": {"notes": ["Through its 3 C, Hf1 shares edges with 3 Hf, and corners with 9 Hf (Hf–C–Hf 95 to 174°). Through its 6 C, Hf2 shares edges with 12 Hf, and corners with 6 Hf (Hf–C–Hf 174 to 180°). That count leaves out Ga.", "The formation energy is relative to hcp Hf, α-Ga and graphite.", "The relaxed crystal is itself among the listed phases, one from OQMD.", "No lower state came from starting with parallel spins."]}, "run_times": {"relaxation_and_ground_state": ["The learned potential PET-MAD, first guess at the structure, which DFT may not use (16 atoms): 11 s on 4 vCPUs (AMD EPYC).", "r²SCAN single point, 5 runs (16 atoms): from 17 s (49 k-points, spin-polarised) to 31 s (242 k-points, spin-polarised, light settings) on 4 vCPUs (AMD EPYC), summing to 2.1 min.", "r²SCAN relaxation (16 atoms, 242 k-points, 5 steps): 24 s on 16 vCPUs (AMD EPYC).", "r²SCAN single point with band energies (16 atoms, 288 k-points, bands at 106 k-points): 19 s on 16 vCPUs (AMD EPYC).", "r²SCAN single point with density of states (16 atoms, 162 k-points, 1,296-point k-mesh for the density of states): 14 s on 16 vCPUs (AMD EPYC).", "r²SCAN+SOC single point with density of states (16 atoms, 162 k-points, 1,296-point k-mesh for the density of states): 64 s on 16 vCPUs (AMD EPYC).", "Together these used 42 vCPU-minutes."]}}